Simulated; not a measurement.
{"material": "amorphous Si₅₂Al₄₈ oxynitride with 16% N", "nominal_atomic_percent": {"Al": 18.25, "N": 9.92, "O": 52.06, "Si": 19.77}, "how_its_cells_were_made": "The learned potential PET-MAD-S 1.6 cooled 6 melts of about 101 atoms (starting temperature 4100 to 4300 K) at 90 to 95 K/ps, with its pressure corrected to DFT's, to 45% of their starting temperature, and then to 300 K in a few ps. VASP, in r²SCAN+rVV10 without spin, then relaxed each glass's atoms and volume at 0 K. Springs kept the hot anions from pairing. So fast a quench leaves more disorder than a real glass has, and the composition may really crystallise or unmix.", "cell": "Number 5 of 6. One cell's values scatter about the glass's.", "atoms_in_the_cell": {"Al": 18, "N": 10, "O": 52, "Si": 20}, "structure": {"method": "A learned potential's quench, last relaxed in r²SCAN+rVV10 by our DFT code.", "cubic_cell_side_angstrom": 10.63, "positions_angstrom": {"Al": [[4.15, 10.06, 9.92], [2.55, 5.71, 5.99], [7.37, 2.72, 5.12], [6.03, 0.92, 8.3], [8.81, 5.1, 10.42], [9.0, 4.03, 7.85], [7.71, 7.34, 5.9], [4.18, 0.5, 6.52], [7.78, 2.53, 0.13], [0.42, 9.18, 1.9], [8.94, 4.02, 2.75], [3.43, 5.43, 2.79], [1.16, 0.34, 4.12], [5.93, 3.45, 2.5], [1.28, 2.99, 3.49], [6.39, 10.38, 5.17], [3.75, 9.19, 2.28], [4.5, 3.69, 7.29]], "N": [[0.57, 2.12, 4.9], [6.08, 2.9, 0.75], [1.87, 4.45, 2.59], [2.02, 9.23, 3.07], [6.09, 9.5, 9.4], [7.69, 7.93, 7.62], [10.35, 7.51, 9.14], [5.07, 4.88, 3.33], [9.95, 5.42, 3.28], [5.91, 10.27, 6.94]], "O": [[2.7, 0.25, 10.47], [7.08, 8.73, 4.72], [8.13, 7.02, 10.53], [3.97, 8.67, 0.58], [4.83, 1.19, 9.57], [6.4, 6.49, 4.88], [4.95, 3.75, 8.98], [5.03, 1.99, 7.04], [10.56, 5.6, 0.51], [10.62, 0.2, 2.67], [4.22, 6.78, 9.31], [8.33, 4.2, 1.15], [2.85, 6.59, 4.25], [4.84, 8.25, 3.3], [6.35, 3.98, 5.85], [2.52, 1.49, 3.49], [1.21, 5.08, 9.04], [7.17, 7.31, 2.38], [2.54, 0.69, 6.95], [1.97, 7.24, 10.39], [2.69, 3.97, 7.2], [4.55, 0.16, 4.78], [9.59, 8.2, 1.95], [0.07, 3.55, 7.43], [0.43, 9.63, 0.25], [3.85, 6.16, 1.28], [3.36, 2.79, 0.38], [8.85, 1.37, 0.93], [1.27, 7.01, 2.24], [3.56, 9.2, 8.47], [7.57, 9.51, 0.93], [7.43, 1.08, 9.49], [1.7, 2.39, 9.1], [8.62, 3.47, 9.46], [7.43, 1.04, 4.92], [4.41, 0.14, 2.17], [0.91, 9.98, 5.52], [0.38, 7.56, 4.6], [8.74, 3.03, 6.33], [0.9, 5.24, 5.57], [8.91, 9.53, 9.35], [2.6, 7.0, 7.15], [5.12, 2.3, 3.53], [0.9, 1.85, 0.82], [10.22, 2.79, 2.63], [10.41, 1.04, 7.19], [5.19, 7.73, 7.16], [8.75, 5.64, 8.6], [4.29, 5.12, 6.01], [0.83, 9.71, 8.24], [9.02, 6.24, 5.72], [7.51, 3.45, 3.52]], "Si": [[3.57, 7.14, 0.1], [6.21, 8.83, 7.84], [1.51, 3.72, 8.25], [2.2, 1.74, 10.51], [5.51, 5.04, 4.92], [1.72, 7.68, 3.71], [1.06, 0.02, 6.96], [8.68, 7.31, 8.85], [10.32, 2.34, 6.25], [4.13, 1.09, 3.41], [7.53, 10.12, 10.04], [0.62, 5.51, 2.17], [4.83, 2.75, 10.28], [10.36, 6.06, 4.82], [10.56, 9.2, 9.44], [6.26, 7.68, 3.66], [8.16, 8.04, 1.32], [10.23, 1.46, 1.67], [0.76, 6.39, 9.85], [3.77, 7.67, 7.99]]}}, "density": {"method": "The volume that VASP's r²SCAN+rVV10 gave after the learned potential's quench.", "known_error": "It was 4% from the measured density (root mean square) in 45 oxide glasses and dense films.", "g_per_cm3": 2.79}, "thermal_conductivity": {"method": "Calculated by the harmonic theory of Allen and Feldman, in r²SCAN+rVV10 without spin, by our plane-wave PAW DFT code. That relaxed the cell's atoms again at its volume, to 0.003 eV/Å, and found its force constants by perturbation theory, at 500 eV and Γ. They were interpolated to 4×4×4 wavevectors, with the long-ranged forces of the Born charges. A mode's diffusivity sums its couplings to the others by the heat flux, and we gave that sum's delta function a Gaussian's standard deviation of 1.5 meV, which is four spacings of the lower half of the modes. The modes have Bose–Einstein statistics, and the structure is frozen at every temperature. Anharmonicity, the long free paths of sound waves, any electrons' heat and a film's interfaces are left out.", "known_error": "It usually reads low, and it failed its check on films. For about 55 bulk oxide glasses at room temperature, it gave a median 0.8 of the measured value, and 0.65 to 1.1 for eight in ten. About a quarter of those were measured as diffusivities, which we multiplied by our own heat capacities. For 19 oxide and nitride films the median was 0.8 too, but that range was 0.5 to 1.6, and it predicted the changes between one laboratory's films no better than assuming none. In–Zn and In–Ga–Zn oxides read 0.45 to 0.75, and no oxide of Hf or Zr could be checked. Other temperatures are nearly unchecked, and the cold values can be much lower still, as Si₃N₄'s was at 100 K.", "at_300_k_w_per_m_k": 1.12, "along_x_y_and_z_at_300_k_w_per_m_k": [1.12, 1.07, 1.18], "by_temperature_w_per_m_k": {"100 K": 0.483, "150 K": 0.726, "200 K": 0.902, "250 K": 1.03, "300 K": 1.12, "400 K": 1.25, "500 K": 1.32, "600 K": 1.37}}, "dielectric_response": {"method": "Perturbation theory in r²SCAN+rVV10 by our DFT code, on a shifted 2×2×2 mesh, with the ions' part from the harmonic modes at Γ. One soft mode can dominate that part in a cell.", "known_error": "These weren't themselves checked against measurements. In 356 oxide cells both constants were a median 2% above those of a method in VASP, whose static constant erred by about 25% against measured oxides. That one was 1.6 to 1.8 times too high for five of nine films with much La or Zr, and only 0.4 to 0.6 of the four highest measured constants, those of Nb₂O₅, SrTa₂O₆, LaLuO₃ and a bismuth borate.", "electronic_dielectric_constant": 2.77, "static_dielectric_constant": 8.19, "mean_born_charges_e": {"Al": 2.76, "N": -2.06, "O": -1.78, "Si": 3.18}}, "run_times": ["r²SCAN+rVV10 relaxation, perturbation theory with a field and Allen–Feldman sums in our DFT code (100 atoms): 391 s on 16 vCPUs (AMD EPYC)."]}